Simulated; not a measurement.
{"formula": "Tl3LaY2Te6", "space_group": "C2/m", "property": "orbital make-up of the electronic states", "method": {"name": "r²SCAN+rVV10, with Löwdin's projections of the states", "program": "our DFT code", "known_error": "In our tests on 61 crystals, our DFT code and VASP agreed within 0.05 eV on a centre and 1 point on a share nine times in ten, but another choice of orbitals often changes a share by 10 to 60% of itself, and typically moves a centre by 0.1 eV, or by 0.3 for an early metal's d and 0.7 for a metal's p."}, "notes": ["Our DFT code projects the states on free atoms' orbitals, made orthogonal by Löwdin's method, and our own script averages over energy, so counts and shares are approximate.", "A shell's centre is the mean energy of the middle 80% of its filled states, over all its element's atoms, and its marks are the means around their 10% and 90% points. Its count includes its share of the bonds, so a formally empty shell has one too.", "Energies are from the valence-band top, and states are counted down to −12 eV, or −17 for Tl 6s, Tl 6p, La 5d, Y 4d, Te 5s and Te 5p. A shell may have gaps between its marks, so its centre is a mean and needn't be a level. Weight in a distant band can pull a mark far out, and the centre too.", "The shares of the highest filled and the lowest empty state are means over any states that are degenerate with them. Those within 0.3 eV can differ, since a flatter band nearby can outweigh that state.", "The rest of the states lies in shells that aren't named, such as most elements' outer s, or in no orbital, as between the atoms. Most metals' empty p shells aren't projected on, so their neighbours' counts and shares take in part of that weight.", "The d shells of La and Y are wide enough to take in part of the neighbours' states, so their weight in the filled states can be too high.", "The f shell of La is empty in the free atom, so its count is mixed in from other states, and its weight in the filled states depends much on the projection.", "These states are calculated without spin–orbit coupling, which would split Te 5p and Tl 6p.", "The remaining notes are on the crystal's structure and ground state.", "Without spin–orbit coupling, a narrow gap in r²SCAN+rVV10 of a compound of Sb, Te, Hg or Tl can be too wide as well as too narrow."], "structure": {"cell": {"a": 7.776, "b": 13.458, "c": 8.474, "beta": 107.8}, "sites": [["Tl", "2a", 0, 0, 0], ["Tl", "4g", 0, 0.337, 0], ["La", "2d", 0, 0.5, 0.5], ["Y", "4h", 0, 0.1672, 0.5], ["Te", "4i", 0.2272, 0, 0.7165], ["Te", "8j", 0.2459, 0.3276, 0.7202]], "relaxed_in": "r²SCAN+rVV10", "starting_structure": "a calculated one from the Alexandria database"}, "values": {"filled_shells": {"Tl 6s": {"electrons_per_atom": 1.9, "centre_eV": -5.26, "lower_mark_eV": -6.3, "upper_mark_eV": -1.6}, "Tl 6p": {"electrons_per_atom": 1.0, "centre_eV": null, "lower_mark_eV": null, "upper_mark_eV": -2.0}, "La 5d": {"electrons_per_atom": 1.9, "centre_eV": null, "lower_mark_eV": null, "upper_mark_eV": -1.6}, "La 4f": {"electrons_per_atom": 0.2, "centre_eV": -1.81, "lower_mark_eV": -4.4, "upper_mark_eV": -1.0}, "Y 4d": {"electrons_per_atom": 1.8, "centre_eV": null, "lower_mark_eV": null, "upper_mark_eV": -1.6}, "Te 5s": {"electrons_per_atom": 1.7, "centre_eV": -11.03, "lower_mark_eV": -11.7, "upper_mark_eV": -9.9}, "Te 5p": {"electrons_per_atom": 4.5, "centre_eV": -2.52, "lower_mark_eV": -4.2, "upper_mark_eV": -1.4}}, "shares_within_0.3_eV_of_the_valence_band_top_percent": {"Te 5p": 69, "Tl 6s": 21, "La 4f": 4, "Tl 6p": 2, "Y 4d": 1, "Te 5s": 1, "La 5d": 1, "the rest": 1}, "shares_within_0.3_eV_of_the_conduction_band_bottom_percent": {"Y 4d": 50, "La 5d": 28, "Te 5p": 9, "Tl 6p": 2, "La 4f": 2, "Te 5s": 1, "the rest": 9}, "shares_of_the_highest_filled_state_percent": {"Te 5p": 71, "Tl 6s": 23, "La 4f": 5, "Te 5s": 1, "the rest": 1}, "shares_of_the_lowest_empty_state_percent": {"Y 4d": 51, "La 5d": 29, "Te 5p": 9, "Te 5s": 1, "Tl 6p": 1, "the rest": 10}}, "ground_state": {"method": "r²SCAN+rVV10", "program": "our DFT code", "energy_above_hull_meV_per_atom": 3, "magnetic_order": "none"}, "notes_on_the_results": {"notes": ["Part of Tl 6p lies far down, among the s bands, which pull its lower mark down to −11.1 eV, and can pull its centre too, which comes out at −4.42 eV, so neither is given as a value.", "Part of La 5d lies far down, among the s bands, which pull its lower mark down to −9.7 eV, and can pull its centre too, which comes out at −3.19 eV, so neither is given as a value.", "Part of Y 4d lies far down, among the s bands, which pull its lower mark down to −9.3 eV, and can pull its centre too, which comes out at −3.04 eV, so neither is given as a value."]}, "run_times": {"this_property": ["Our DFT code, r²SCAN+rVV10 single point with density of states (12 atoms, 100 k-points, 567-point k-mesh for the density of states): 37 s on 16 vCPUs (AMD EPYC)."]}}